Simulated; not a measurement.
{"formula": "Tl3CuNb2Se12", "space_group": "P2_1/c", "property": "relaxed structure and ground state", "method": {"name": "PBEsol", "program": "VASP 6.6.1", "in_general": "The crystal is relaxed with density functional theory in VASP, a plane-wave PAW code, using PBEsol, a GGA functional, with spin. DFT starts from a learned potential's guess (PET-MAD or PET-OMat) where that lies near the starting structure, and from the starting structure too where the guess goes far. A few collinear magnetic orders are tried wherever a moment survives, and the relaxation keeps the starting symmetry unless such an order lowers it. All this is at 0 K, for perfectly ordered crystals, without zero-point energy, spin–orbit coupling, a Hubbard U or long-range dispersion forces. VASP gives the energies, forces and stresses, and our own optimiser moves the atoms and the cell, with the stress corrected for the finite cutoff.", "caveats": ["Spin–orbit coupling, which is left out, may narrow or close this gap. In our tests on 202 insulators with thallium, pooled over methods from PBE and r²SCAN to hybrids and G₀W₀, it took 0.15 eV off the gap in the median, and up to 1.0."]}, "values": {"volume_Å3_per_atom": 25.77, "density_g_per_cm3": 6.48, "formation_energy_eV_per_atom": -0.44, "band_gap_eV": 0.85, "least_direct_gap_eV": 0.9, "magnetic_order": "none"}, "structure": {"cell": {"a": 9.537, "b": 13.186, "c": 16.735, "beta": 118.16}, "sites": [["Tl", "4e", 0.1037, 0.0909, 0.2364], ["Tl", "4e", 0.2515, 0.573, 0.9986], ["Tl", "4e", 0.336, 0.1213, 0.8589], ["Cu", "4e", 0.1069, 0.1886, 0.43], ["Nb", "4e", 0.2149, 0.7249, 0.2186], ["Nb", "4e", 0.4086, 0.2229, 0.5869], ["Se", "4e", 0.0006, 0.6405, 0.63], ["Se", "4e", 0.0012, 0.1078, 0.0179], ["Se", "4e", 0.0676, 0.7051, 0.8016], ["Se", "4e", 0.0821, 0.5618, 0.1558], ["Se", "4e", 0.1301, 0.2294, 0.5769], ["Se", "4e", 0.3269, 0.7205, 0.6142], ["Se", "4e", 0.3493, 0.6613, 0.3923], ["Se", "4e", 0.3589, 0.6024, 0.8199], ["Se", "4e", 0.36, 0.1562, 0.4386], ["Se", "4e", 0.3921, 0.0842, 0.0653], ["Se", "4e", 0.3891, 0.0666, 0.6743], ["Se", "4e", 0.4953, 0.6773, 0.2446]], "relaxed_in": "PBEsol", "starting_structure": "a measured one from the Crystallography Open Database", "before_relaxation": {"space_group": "P2_1/c", "cell": {"a": 9.575, "b": 13.172, "c": 16.83, "beta": 117.73}, "sites": [["Tl", "4e", 0.1076, 0.0904, 0.2336], ["Tl", "4e", 0.2391, 0.5797, 0.9969], ["Tl", "4e", 0.3253, 0.1179, 0.85], ["Cu", "4e", 0.1068, 0.1846, 0.4272], ["Nb", "4e", 0.2169, 0.7251, 0.2229], ["Nb", "4e", 0.4102, 0.222, 0.5837], ["Se", "4e", 0.0029, 0.6411, 0.6298], ["Se", "4e", 0.0041, 0.1147, 0.0177], ["Se", "4e", 0.0619, 0.7072, 0.8011], ["Se", "4e", 0.0881, 0.562, 0.1612], ["Se", "4e", 0.1307, 0.2258, 0.575], ["Se", "4e", 0.3333, 0.7203, 0.6204], ["Se", "4e", 0.3531, 0.6585, 0.3968], ["Se", "4e", 0.3597, 0.6012, 0.8231], ["Se", "4e", 0.3629, 0.1553, 0.4382], ["Se", "4e", 0.3916, 0.0844, 0.0617], ["Se", "4e", 0.3942, 0.0644, 0.6711], ["Se", "4e", 0.4973, 0.6792, 0.247]]}}, "measured": ["Measured at 175 K: a = 9.575 Å, b = 13.172 Å, c = 16.830 Å and β = 117.73° (McGuire et al., Chemistry of Materials, 2005; COD 4000525). The relaxed volume is 1.2% smaller. In the measured cell, the relaxed fractional coordinates put every atom within 0.15 Å of its measured place."], "notes_on_the_results": {"notes": ["Relaxed Tl₃CuNb₂Se₁₂: space group P2_1/c, 72 atoms in the primitive cell, 25.77 Å³ per atom, 6.48 g/cm³", "Neighbours: Tl1 has 7 Se at 3.05 to 3.66 Å and 1 Cu at 3.47 Å [2 more Se at 3.86 to 3.92 Å]. Tl2 has 8 Se at 3.18 to 3.68 Å and 1 Cu at 3.69 Å [2 more Se at 3.84 to 3.90 Å]. Tl3 has 11 Se at 3.19 to 3.93 Å [1 more Se at 4.41 Å]. Cu has 4 Se at 2.38 to 2.48 Å and 2 Nb at 2.87 and 2.94 Å [CuSe₄ tetrahedron, angles 92 to 117°]. Nb1 and Nb2 have 7 Se at 2.46 to 2.84 Å and 1 Cu at 2.87 to 2.94 Å [distorted NbSe₇ pentagonal bipyramid]. Se1 has 1 Cu at 2.48 Å, 2 Se at 2.50 and 2.77 Å, 1 Nb at 2.58 Å and 2 Tl at 3.31 and 3.43 Å. Se2 has 3 Se (1 at 2.44, 1 at 2.50 and 1 at 2.90 Å, the nearest two 91° apart) and 1 Tl at 3.32 Å. Se3 has 1 Nb at 2.57 Å, 3 Se (1 at 2.77, 1 at 2.96 and 1 at 2.97 Å) and 3 Tl (1 at 3.05, 1 at 3.39 and 1 at 3.67 Å). Se4 has 1 Cu at 2.38 Å, 1 Nb at 2.47 Å (Cu–Se–Nb 75°) and 3 Tl (1 at 3.09, 1 at 3.49 and 1 at 3.68 Å). Se5 has 1 Cu at 2.42 Å, 1 Se at 2.44 Å, 1 Nb at 2.58 Å and 1 Tl at 3.66 Å. Se6, Se10 and Se11 have 1 Se at 2.41 to 2.44 Å, 1 Nb at 2.54 to 2.58 Å (Se–Se–Nb 62 to 64°) and 2 Tl at 3.18 to 3.55 Å. Se7 has 2 Se at 2.44 and 2.96 Å, 2 Nb at 2.65 and 2.70 Å and 3 Tl (1 at 3.76, 1 at 3.85 and 1 at 3.92 Å). Se8 has 2 Se at 2.41 and 2.97 Å, 2 Nb at 2.57 and 2.78 Å and 2 Tl at 3.34 and 3.61 Å. Se9 has 1 Cu at 2.39 Å, 1 Nb at 2.46 Å (Cu–Se–Nb 73°) and 4 Tl at 3.19 to 3.52 Å. Se12 has 1 Se at 2.42 Å and 2 Nb at 2.58 and 2.84 Å. The shortest Nb–Nb distance is 3.60 Å and Tl–Nb 3.88 Å.", "DFT ends in this structure both from the starting structure and from a learned potential's guess.", "Formation energy: −0.440 eV per atom, from hcp Tl (space group P6_3/mmc), fcc Cu (space group Fm-3m), bcc Nb (space group Im-3m) and trigonal Se (space group P3_121).", "Magnetism: no moments survive from a start with parallel spins.", "Band gap (PBEsol): 0.85 eV, indirect, from a point near k = (0.32, 0, −0.71) to the zone-boundary point k = (0.5, 0.5, 0). At their nearest, the two edges' k-points lie 0.27 Å⁻¹ apart. The least direct gap is 0.90 eV, at Γ. Spin–orbit coupling, which is left out, may narrow or close this gap. In our tests on 202 insulators with thallium, pooled over methods from PBE and r²SCAN to hybrids and G₀W₀, it took 0.15 eV off the gap in the median, and up to 1.0. Here k is in the reciprocal axes of the conventional cell."]}, "run_times": {"this_calculation": ["The learned potential PET-MAD, first guess at the structure, which DFT may not use (72 atoms): 20 s on 4 vCPUs (Intel Xeon).", "VASP, PBEsol single point, 4 runs (72 atoms): from 19 min (4 k-points, spin-polarised, light settings) to 47 min (16 k-points) on 32 vCPUs, summing to 2.4 h.", "The learned potential PET-OMat, finite-difference Hessian to precondition DFT's relaxation, 3 runs (72 atoms): 21 to 28 s each on 4 vCPUs, summing to 71 s.", "VASP, PBEsol relaxation, 3 runs (72 atoms): from 49 min (12 k-points, 3 steps) to 2.2 h (6 k-points, 10 steps) on 32 vCPUs, summing to 4.3 h.", "VASP, PBEsol single point with band energies (72 atoms, 12 k-points, bands at 135 k-points): 4.4 h on 32 vCPUs (Intel Xeon).", "Together these used 355 vCPU-hours."]}}